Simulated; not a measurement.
{"formula": "NiHf2S4", "space_group": "Cm", "property": "refractive index and optical absorption", "method": {"name": "r²SCAN by independent particles, moved to HSE06's gap, without excitons, local fields, phonons or spin–orbit coupling", "program": "dft"}, "notes": ["The onsets share the error of HSE06's gap. In our tests on eight compounds of Cr, Fe, Co or Ni without moments, HSE06's gap was always wider than the measured one, by 0.5 to 2.3 eV, about as much as it lay above plain r²SCAN's."], "caution": "Some of these results are doubtful; see the notes after them.", "values": {"refractive_index_at_long_wavelengths": 3.49, "electronic_permittivity": 12.2, "refractive_index_at_589_nm": 4.1, "refractive_index_at_589_nm_by_polarisation": {"at 51° from a": 3.81, "at 23° from c": 4.23, "along b": 4.25}, "birefringence_at_long_wavelengths": 0.093, "birefringence_at_589_nm": 0.443, "abbe_number": null, "onset_of_direct_absorption_at_1_per_μm_eV": 1.12, "onset_above_band_gap_eV": 0.24, "onset_of_direct_absorption_at_10_per_μm_eV": 1.79, "direct_absorption_at_589_nm_per_μm": 37, "efficiency_of_an_ideal_solar_cell_0.5_μm_thick_by_direct_absorption_percent": 24.3}, "structure": {"cell": {"a": 13.202, "b": 3.657, "c": 6.251, "beta": 118.33}, "sites": [["Ni", "2a", 0, 0, 0], ["Hf", "2a", 0.1776, 0, 0.5025], ["Hf", "2a", 0.6718, 0, 0.0093], ["S", "2a", 0.0508, 0, 0.7089], ["S", "2a", 0.3012, 0, 0.2972], ["S", "2a", 0.5464, 0, 0.2173], ["S", "2a", 0.8017, 0, 0.798]], "relaxed_in": "r²SCAN", "starting_structure": "a guess, made by putting other elements into another crystal's structure, and relaxing or resizing it with learned potentials"}, "ground_state": {"method": "r²SCAN", "program": "dft", "energy_above_hull_meV_per_atom": 13, "magnetic_order": "none"}, "notes_on_the_results": {"notes": ["The shift to HSE06's gap, of 0.60 eV, is probably set by d or f levels. It would then be false for the other transitions, and this spectrum far from the real one.", "Every transition is moved up by 0.60 eV, which makes the least direct gap 0.89 eV, as in HSE06. That is also its band gap, to within 0.02 eV.", "The transition across r²SCAN's least direct gap, at Γ, is forbidden or nearly so: its Kane energy 2|p|²/m is under 0.01 eV. The first transition at that point whose mean Kane energy is 1 eV or more lies 2.79 eV higher.", "Some polarisation reaches 1 per μm at 1.07 eV, and at 1.43 eV all of them do, a spread of 0.36 eV. The first polarisation lies at 45° from a and the last at 4° from c, 78° apart.", "Up to 8 eV, the mean ε₂, smoothed, has peaks of 14 at 2.2 eV and 11 at 4.5 eV.", "Light of 589 nm lies above the direct gap, so the index there is the real part of a complex one, which we haven't tested and which can change fast with the wavelength. The mean index doesn't rise from 656 nm to 486, where it is 4.77 and 3.05, so it has no Abbe number.", "Sunlight (AM1.5G) offers 52.1 mA/cm² above the band gap of 0.88 eV, of which a film 500 nm thick on a mirror, with no reflection at its front, absorbs 45.0. With only the radiative loss of a perfect absorber with that gap, a film's efficiency would be 24.3%. That is as uncertain as the absorption near the edge.", "The shift exceeds the gap that it corrects, so the strength of the absorption near the edge is uncertain.", "The remaining notes are on the crystal's structure and ground state.", "In r²SCAN, a gap as narrow as this crystal's is often half the real one, or less."], "on_the_method": {"known_error": "In our test on pyrite, in which so large a shift was set by d levels, this method put the edge of absorption over 1 eV too high."}}, "run_times": {"this_property": ["HSE06 single point with band energies, 2 runs (7 atoms, 135 k-points): 32 s (bands at 5 k-points) and 37 s (bands at 4 k-points) on 16 vCPUs (AMD EPYC).", "HSE06 single point (7 atoms, 135 k-points): 71 s on 16 vCPUs (AMD EPYC).", "r²SCAN single point with independent-particle optics, 2 runs (7 atoms, 240 k-points): 47 s (1 k-point for the optics, 25 empty bands) and 13 min (42 empty bands) on 4 vCPUs (AMD EPYC).", "Together these used 91 vCPU-minutes."]}}